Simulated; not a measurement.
{"formula": "HfAu3", "space_group": "Pmmn", "property": "a structure, formation energy and energy above competing phases from up to four learned potentials", "method": {"name": "a look by learned potentials, starting from the crystal as relaxed in r²SCAN", "program": "UPET 0.3.1; MACE 0.3.16; ASE 3.30", "run_in": "the learned potential PET-MAD", "as_run": ["Learned potentials relaxed the crystal again, with its symmetry kept, so the structure and all values here come from their relaxations and not from DFT's. They give no moments and no gap. This is PET-MAD's structure."], "in_general": "Up to four learned potentials, and not DFT, relax the crystal, its elements and its likeliest competing phases: PET-MAD 1.6 and PET-OMATPES, which learned r²SCAN, and PET-OMat and MACE-MPA-0, which learned PBE. The first that suits it gives the values. None has dispersion or tells magnetic orders apart. For nine in ten dense, nonmagnetic crystals, volume was within 1% of r²SCAN's, and energy above competing phases within 25 meV per atom. ASE relaxes each structure, and our own scripts compare their energies. A gas is taken as a solid, with a fixed correction to r²SCAN's gas in the potentials that learned that functional."}, "notes": ["potential | learned from | space group | volume (Å³ per atom) | formation energy (eV per atom) | height above the lowest mixture (meV per atom)", "Fixed settings of the potentials' relaxations of a crystal and its competing phases, unless a run says otherwise: BFGS moves the atoms and the cell together, in steps of up to 0.15 Å, until the forces are under 0.003 eV/Å or ten energies in a row lie within 0.04 meV per atom. It stops after 300 steps, or fewer in a cell of over 20 atoms, and has then settled only if its energy moved by under 2 meV per atom in the last fifth of those steps."], "structure": {"origin_choice": 2, "cell": {"a": 4.825, "b": 6.06, "c": 4.915}, "sites": [["Hf", "2a", 0.25, 0.25, 0.1605], ["Au", "2b", 0.25, 0.75, 0.1558], ["Au", "4e", 0.25, 0.5021, 0.6633]], "relaxed_in": "r²SCAN", "starting_structure": "a calculated one from the Materials Project"}, "values": {"volume_in_a_learned_potential_at_its_own_relaxed_structure_in_Å³_per_atom": 17.99, "formation_energy_in_a_learned_potential_at_its_own_relaxed_structures_in_eV_per_atom": -0.488, "energy_above_competing_phases_in_a_learned_potential_at_its_own_relaxed_structures_in_meV_per_atom": -11}, "notes_on_the_results": {"notes": ["Learned potentials relaxed the crystal again, with its symmetry kept, so the structure and all values here come from their relaxations and not from DFT's. They give no moments and no gap. This is PET-MAD's structure.", "Relaxed HfAu₃: space group Pmmn, 8 atoms in the primitive cell, 17.99 Å³ per atom, 17.76 g/cm³", "{\"group\": \"Pmmn\", \"origin\": 2, \"cell\": {\"a\": 4.83, \"b\": 6.058, \"c\": 4.917}, \"sites\": [[\"Hf\", \"2a\", 0.25, 0.25, 0.1615], [\"Au\", \"2b\", 0.25, 0.75, 0.155], [\"Au\", \"4e\", 0.25, 0.5007, 0.6644]]}", "Neighbours: Hf has 12 Au at 2.87 to 3.03 Å [anticuboctahedron]. Au1 has 8 Au (2 at 2.85, 2 at 2.92 and 4 at 2.99 Å) and 4 Hf (2 at 2.87 and 2 at 3.03 Å) [anticuboctahedron]. Au2 has 8 Au at 2.85 to 3.04 Å and 4 Hf (1 at 2.88, 1 at 2.90 and 2 at 2.97 Å) [anticuboctahedron].", "PET-MAD | r²SCAN | Pmmn | 17.99 | −0.488 | −11", "PET-OMATPES | r²SCAN | Pmmn | 17.90 | −0.511 | −13", "PET-OMat | PBE | Pmmn | 18.29 | −0.504 | −8", "MACE-MPA-0 | PBE | Pmmn | 18.31 | −0.484 | −18", "Each potential's energies are on its own scale. It relaxed the elements too, and the listed phases that were likeliest to compete: 3 compounds of other formulas. In PET-MAD the energy above these competing phases is −11 meV per atom, which is the height above the mixture.", "In each potential, the lowest mixture is 62% HfAu₄ (structure by analogy, space group Pnma) and 38% HfAu₂ (from the Materials Project, space group I4/mmm), by atoms.", "Relaxing the crystal took 9 steps in PET-MAD, 8 steps in PET-OMATPES (from PET-MAD's result), 13 steps in PET-OMat and 13 steps in MACE-MPA-0."]}, "run_times": {"this_calculation": ["The learned potentials MACE-MPA-0, PET-MAD, PET-OMat and PET-OMATPES, relaxation in each, 8 runs: from 21 s to 34 s (both of those: 8 atoms) on 4 vCPUs, summing to 3.7 min."]}}